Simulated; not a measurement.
{"material": "amorphous SiO₂/largely crystalline HfO₂ with an oxide layer of 50% Ca and 50% Po", "family": "dipole layers between amorphous silica and largely crystalline hafnia", "design": {"dopant": "Ca", "codopant": "Po", "share": 50}, "added_cations_1e14_per_cm2": {"Ca": 3.63, "Po": 3.63}, "method": "Learned potentials made this structure. NEP89 quenched the two films, and PET-MAD relaxed them, and then, with every mass set to 25 u, melted the middle of the stack at 5000 K, held it at 3200 K for 4.5 ps, cooled it to 1400 K in 9 ps and then to 100 K, and relaxed it. r²SCAN at 500 eV (PAW, Γ point, dipole correction) then relaxed it for up to 12 steps, towards 0.12 eV/Å. Atoms tagged 0 stayed where the potentials put them, and those tagged 2 moved as one body. The undoped stacks' and crystalline oxides' values were calculated beforehand in the DFT code, with the same PAW files. A threshold shift is the vacuum step of a blank, which is the same stack with a layer of HfO₂, less this stack's.", "check_against_measurements": "This method missed its check: for six elements, differences between mean shifts were 0.32 V off, where 0.25 was allowed and predicting no change gives 0.44. That supports a large change's direction, and not its size. The other quantities are unchecked. No measured shift was compared for Ca. No measured shift was compared for Po.", "limits": "There is no silicon channel, gate metal or fixed charge, and the layer was put at the interface by hand. The potentials have no explicit long-range electrostatics. PET-MAD's energies favour large dipoles more than r²SCAN's do, so it probably exaggerates differences between layers. The slab's free faces can set its gap. The melt's height is fixed by an assumed volume for each oxide, which the added thickness mostly repeats.", "note": "This is one small glass. Its step scatters from glass to glass by 0.6 to 1.2 V, depending on the layer, so only the mean of many is a prediction. A state's shares are as the DFT code divides it among the atoms, and another division would give other shares.", "zero_of_the_shifts": "The blank only adds HfO₂ to HfO₂, which should shift nothing, yet its vacuum step lies 0.26 ± 0.05 V from that of the stack with no layer, for an unknown cause. So the zero of these shifts is unsure by about that much, and those from the blank were mostly more negative than the measured ones.", "threshold_shift_of_all_cells_V": {"mean": -0.968, "standard_error": 0.074, "cells": 127, "mean_from_the_stack_with_no_layer": -0.707}, "r2SCAN": {"vacuum_step_hafnia_less_silica_eV": 0.443, "slab_gap_eV": 2.591, "highest_filled_state_shares": {"Si": 0.0, "O": 0.95, "Hf": 0.05, "Ca": 0.0, "Po": 0.0}, "lowest_empty_state_shares": {"Si": 0.05, "O": 0.44, "Hf": 0.0, "Ca": 0.0, "Po": 0.51}, "threshold_shift_V": -2.747, "largest_force_left_eV_per_angstrom": 0.849, "dopants": {"Ca": {"effective_coordination_number": 4.81, "oxygen_bond_angstrom": 2.32, "share_of_its_oxygens_on_Si": 0.84, "share_of_its_oxygens_on_Hf": 0.32}, "Po": {"effective_coordination_number": 3.81, "oxygen_bond_angstrom": 2.11, "share_of_its_oxygens_on_Si": 0.76, "share_of_its_oxygens_on_Hf": 0.35}}, "Si_O_Si_bridges": 34, "oxygens_on_one_Si": 29, "O_O_bonds": 0}, "structure_from_the_learned_potentials": {"cell_angstrom": [10.5, 10.5, 29.0], "elements": "Si O Si Si Si O O Si O O Si O O O O O Si O Si O O O O Si O Si Si O O O O Si O O O Si Si Si O O O Si Si Si Si O Si O O O O O O Si O O Si O O O O O O O O O Si O O Si O O Hf Hf O O O O Hf O Hf O O O O O O O Hf O O O O Hf Hf O O O Hf Hf O O Hf Hf O O O Hf O O O O O O O Hf Hf O Hf O O O O O O O O Hf O Hf O Hf Hf O O Hf O Hf O Hf O Hf Hf O O Ca Ca O Ca O O O O O Po O Po Po O O O Ca Po O", "tags": "00010100000110000111010101100011010000111011011010101100001101001110101121222121112211121121222212212221221122112221221111221112121121122122111111111111111111111111", "positions_angstrom": [[4.517, 4.554, 6.132], [3.075, 4.313, 6.825], [4.161, 9.939, 6.149], [8.298, 8.477, 12.579], [8.043, 7.101, 6.214], [4.242, 0.452, 10.152], [4.951, 3.144, 5.475], [3.866, 0.668, 8.63], [1.1, 3.578, 8.492], [8.564, 9.489, 8.58], [5.426, 1.963, 6.492], [9.435, 6.973, 9.881], [8.034, 5.215, 16.14], [9.339, 2.092, 8.22], [1.422, 2.11, 6.384], [8.844, 5.83, 5.618], [1.598, 0.598, 6.965], [1.641, 2.446, 18.015], [1.549, 6.634, 13.154], [0.652, 8.926, 9.639], [9.036, 8.365, 6.276], [9.227, 3.006, 14.959], [6.899, 2.22, 7.058], [8.712, 3.647, 16.42], [2.257, 0.732, 8.443], [4.461, 6.446, 10.609], [9.558, 8.612, 9.866], [7.51, 6.721, 7.712], [4.508, 1.939, 7.846], [8.569, 0.456, 6.323], [5.321, 5.22, 14.574], [5.378, 8.348, 15.454], [5.689, 4.797, 7.238], [10.147, 2.172, 12.826], [2.621, 10.382, 5.929], [6.006, 6.187, 8.011], [9.541, 4.578, 6.333], [8.461, 1.982, 6.839], [1.651, 0.501, 12.319], [5.214, 5.953, 12.001], [9.196, 9.17, 11.344], [9.264, 9.726, 7.113], [4.75, 6.295, 13.526], [3.728, 4.091, 19.182], [1.624, 3.633, 6.939], [0.924, 5.413, 12.33], [9.445, 9.858, 15.228], [5.227, 0.574, 5.677], [6.834, 8.846, 12.169], [0.638, 4.596, 6.074], [6.394, 7.283, 16.197], [5.017, 7.252, 7.29], [3.25, 5.6, 10.095], [0.83, 1.23, 13.523], [9.304, 4.631, 7.967], [4.519, 5.859, 5.141], [5.155, 7.275, 5.663], [0.322, 10.137, 7.158], [5.164, 7.799, 13.943], [3.001, 0.487, 16.919], [6.736, 7.377, 5.28], [4.23, 3.312, 17.845], [4.384, 8.617, 5.242], [4.37, 9.854, 7.788], [4.677, 2.059, 15.209], [9.828, 3.979, 10.358], [8.686, 2.631, 13.464], [8.979, 3.137, 5.817], [0.024, 0.188, 14.41], [10.008, 3.449, 8.852], [3.11, 6.278, 13.534], [0.797, 6.607, 14.601], [3.631, 2.952, 22.339], [1.966, 6.888, 19.557], [8.874, 1.541, 21.854], [3.633, 1.58, 23.814], [1.884, 4.07, 22.037], [5.544, 8.734, 18.387], [0.132, 2.955, 22.335], [3.759, 0.344, 19.518], [5.542, 1.462, 19.579], [4.768, 5.108, 19.797], [5.38, 1.541, 21.853], [3.629, 6.84, 23.784], [6.033, 0.971, 17.636], [9.098, 2.965, 17.942], [7.108, 2.747, 20.142], [1.886, 9.326, 22.025], [5.401, 6.993, 19.618], [7.097, 7.881, 20.324], [7.132, 4.4, 23.858], [0.617, 0.056, 19.725], [3.628, 4.398, 23.859], [0.135, 8.21, 22.305], [5.38, 5.548, 23.423], [8.88, 4.067, 22.042], [8.71, 8.089, 18.13], [3.637, 9.636, 23.843], [8.884, 0.285, 23.431], [10.45, 9.212, 18.402], [5.379, 4.068, 22.047], [0.134, 4.4, 23.852], [7.134, 8.206, 22.31], [6.455, 1.333, 15.449], [0.131, 6.84, 23.777], [5.377, 6.795, 21.831], [3.665, 2.8, 20.229], [8.635, 6.724, 19.631], [5.389, 9.324, 22.028], [1.884, 6.8, 21.827], [2.229, 4.779, 19.3], [8.306, 4.032, 12.691], [7.129, 1.582, 23.815], [0.136, 9.637, 23.843], [0.134, 1.581, 23.804], [8.817, 1.73, 19.654], [3.636, 8.207, 22.307], [7.129, 6.84, 23.786], [0.437, 4.109, 18.31], [3.904, 8.458, 16.11], [9.035, 0.19, 18.393], [8.803, 8.808, 14.109], [8.876, 6.796, 21.828], [7.138, 9.637, 23.849], [0.127, 2.688, 20.16], [10.197, 4.509, 16.482], [0.098, 7.85, 20.038], [1.883, 5.548, 23.416], [7.117, 3.052, 16.336], [7.129, 2.954, 22.34], [1.917, 8.62, 18.302], [7.212, 9.817, 17.871], [8.881, 5.548, 23.418], [9.917, 5.255, 19.53], [7.443, 1.648, 13.648], [5.387, 0.286, 23.432], [1.887, 1.543, 21.852], [3.049, 2.335, 16.252], [8.884, 9.325, 22.026], [1.887, 0.286, 23.429], [3.597, 7.916, 20.215], [1.956, 1.413, 19.705], [3.666, 9.457, 17.91], [8.284, 0.164, 16.002], [1.458, 8.032, 12.317], [9.536, 6.862, 16.036], [0.694, 4.154, 14.39], [1.761, 2.133, 14.501], [1.13, 5.656, 10.163], [2.374, 4.362, 16.061], [3.658, 6.597, 18.072], [8.613, 6.815, 12.606], [0.967, 6.343, 17.665], [4.114, 8.046, 10.714], [2.205, 9.453, 11.044], [5.816, 6.276, 9.605], [8.282, 5.417, 11.18], [2.534, 6.401, 16.303], [6.045, 9.785, 15.666], [7.04, 0.187, 19.788], [10.302, 9.02, 16.322], [5.875, 9.433, 10.391], [6.081, 5.235, 16.606], [6.99, 5.966, 18.643]]}, "structure_after_r2SCAN": {"cell_angstrom": [10.5, 10.5, 29.0], "elements": "Si O Si Si Si O O Si O O Si O O O O O Si O Si O O O O Si O Si Si O O O O Si O O O Si Si Si O O O Si Si Si Si O Si O O O O O O Si O O Si O O O O O O O O O Si O O Si O O Hf Hf O O O O Hf O Hf O O O O O O O Hf O O O O Hf Hf O O O Hf Hf O O Hf Hf O O O Hf O O O O O O O Hf Hf O Hf O O O O O O O O Hf O Hf O Hf Hf O O Hf O Hf O Hf O Hf Hf O O Ca Ca O Ca O O O O O Po O Po Po O O O Ca Po O", "tags": "00010100000110000111010101100011010000111011011010101100001101001110101121222121112211121121222212212221221122112221221111221112121121122122111111111111111111111111", "positions_angstrom": [[4.517, 4.554, 6.132], [3.075, 4.313, 6.825], [4.161, 9.939, 6.149], [7.847, 8.61, 12.501], [8.043, 7.101, 6.214], [4.224, 0.396, 10.137], [4.951, 3.144, 5.475], [3.866, 0.668, 8.63], [1.1, 3.578, 8.492], [8.564, 9.489, 8.58], [5.426, 1.963, 6.492], [9.699, 7.221, 9.801], [7.43, 5.406, 15.707], [9.339, 2.092, 8.22], [1.422, 2.11, 6.384], [8.844, 5.83, 5.618], [1.598, 0.598, 6.965], [1.183, 2.76, 17.781], [0.86, 6.85, 12.958], [0.516, 9.557, 9.875], [9.036, 8.365, 6.276], [8.769, 3.138, 14.876], [6.899, 2.22, 7.058], [8.137, 3.884, 16.226], [2.257, 0.732, 8.443], [4.212, 6.354, 10.415], [9.511, 8.833, 9.912], [7.51, 6.721, 7.712], [4.508, 1.939, 7.846], [8.569, 0.456, 6.323], [4.331, 5.448, 14.59], [4.787, 8.598, 15.012], [5.689, 4.797, 7.238], [9.705, 2.398, 12.69], [2.621, 10.382, 5.929], [6.006, 6.187, 8.011], [9.541, 4.578, 6.333], [8.461, 1.982, 6.839], [1.206, 0.699, 12.275], [4.675, 5.875, 11.914], [8.779, 9.271, 11.294], [9.264, 9.726, 7.113], [3.975, 6.345, 13.304], [3.273, 4.413, 18.938], [1.624, 3.633, 6.939], [0.104, 5.724, 12.009], [8.911, 10.093, 15.119], [5.227, 0.574, 5.677], [6.375, 8.816, 12.039], [0.638, 4.596, 6.074], [5.875, 7.563, 15.718], [5.017, 7.252, 7.29], [3.18, 5.426, 9.677], [0.344, 1.456, 13.426], [9.304, 4.631, 7.967], [4.519, 5.859, 5.141], [5.155, 7.275, 5.663], [0.322, 10.137, 7.158], [4.262, 7.902, 13.612], [2.472, 0.768, 16.686], [6.736, 7.377, 5.28], [3.83, 3.576, 17.644], [4.384, 8.617, 5.242], [4.37, 9.854, 7.788], [4.196, 2.338, 15.005], [9.871, 3.933, 10.342], [8.246, 2.802, 13.366], [8.979, 3.137, 5.817], [-0.569, 0.503, 14.31], [10.008, 3.449, 8.852], [2.342, 6.224, 13.076], [0.163, 6.759, 14.389], [3.168, 3.26, 22.086], [1.514, 7.139, 19.349], [8.411, 1.849, 21.601], [3.17, 1.888, 23.56], [1.421, 4.378, 21.784], [5.075, 8.916, 18.094], [-0.331, 3.264, 22.081], [3.334, 0.652, 19.277], [5.028, 1.827, 19.292], [4.319, 5.399, 19.59], [4.917, 1.85, 21.6], [3.166, 7.148, 23.531], [5.444, 0.988, 17.381], [8.621, 3.218, 17.731], [6.608, 3.094, 19.878], [1.423, 9.635, 21.772], [4.963, 7.269, 19.39], [6.664, 8.238, 20.017], [6.669, 4.708, 23.605], [0.448, 0.197, 19.388], [3.165, 4.706, 23.606], [-0.328, 8.518, 22.052], [4.917, 5.856, 23.17], [8.417, 4.375, 21.789], [8.282, 8.324, 17.867], [3.174, 9.944, 23.59], [8.421, 0.594, 23.178], [10.076, 9.434, 18.147], [4.916, 4.376, 21.794], [-0.329, 4.708, 23.599], [6.671, 8.515, 22.056], [5.91, 1.486, 15.277], [-0.332, 7.148, 23.524], [4.914, 7.103, 21.578], [3.225, 3.107, 19.978], [8.196, 6.982, 19.393], [4.926, 9.633, 21.775], [1.421, 7.108, 21.574], [1.758, 5.054, 19.11], [7.909, 4.23, 12.632], [6.666, 1.89, 23.562], [-0.327, 9.946, 23.59], [-0.33, 1.889, 23.551], [8.31, 2.058, 19.444], [3.173, 8.516, 22.054], [6.666, 7.148, 23.533], [-0.047, 4.388, 18.083], [3.428, 8.707, 15.901], [8.666, 0.393, 18.378], [8.269, 9.068, 14.01], [8.413, 7.104, 21.575], [6.675, 9.945, 23.596], [-0.33, 2.918, 19.906], [9.577, 4.858, 16.306], [-0.347, 8.093, 19.78], [1.42, 5.856, 23.163], [6.58, 3.237, 16.235], [6.666, 3.262, 22.087], [1.545, 8.758, 17.957], [6.812, 9.998, 17.925], [8.418, 5.856, 23.165], [9.412, 5.475, 19.339], [7.011, 1.82, 13.528], [4.924, 0.594, 23.179], [1.424, 1.852, 21.599], [2.589, 2.627, 16.053], [8.421, 9.633, 21.773], [1.424, 0.594, 23.176], [3.145, 8.179, 19.924], [1.514, 1.727, 19.473], [3.237, 9.784, 17.67], [7.683, 0.219, 15.983], [0.958, 8.315, 12.295], [8.861, 7.14, 15.759], [0.183, 4.36, 14.371], [1.272, 2.375, 14.377], [1.1, 5.684, 9.888], [1.824, 4.649, 15.941], [3.263, 6.644, 17.738], [8.27, 7.018, 12.659], [0.474, 6.576, 17.5], [3.714, 7.907, 10.461], [2.057, 9.678, 11.212], [5.726, 6.328, 9.596], [8.571, 5.583, 11.253], [2.017, 6.727, 16.149], [5.358, 10.07, 14.84], [6.556, 0.572, 19.612], [9.882, 9.244, 16.096], [5.598, 9.117, 10.084], [5.556, 5.552, 16.415], [6.533, 6.262, 18.347]]}, "run_times": ["melt and quench of 2 cells with the learned potential PET-MAD, 64 runs (164 atoms): 1,978 to 8,835 s each on 4 vCPUs (AMD EPYC, Intel Xeon).", "r²SCAN relaxation, 127 runs (164 atoms): 495 to 2,556 s each on 16 vCPUs (AMD EPYC, Intel Xeon).", "HSE06 single point, 4 runs (164 atoms): 1,406 to 2,789 s each on 16 vCPUs (Intel Xeon)."]}